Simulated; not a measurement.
{"formula": "Li4VI6F", "space_group": "Cm", "property": "band gap", "method": {"name": "HSE06, without phonons or spin–orbit coupling, but for the values that name the coupling", "program": "dft", "known_error": "In our tests on 44 magnetic insulators of 3d metals, HSE06 missed the measured gap, mostly an edge of absorption, by 0.7 eV on average, and was usually too wide."}, "notes": ["Whether the gap is direct is judged in the zone of the magnetic cell, which is twice as large as the crystal's primitive cell and folds its bands.", "HSE06 can hold up moments and open a false gap in a compound that is really a metal, as many with one d electron or a mixed valence are.", "That is with the moments along c, and is only an estimate, since a magnet's band edges may be other states in the two methods.", "The remaining notes are on the crystal's structure and ground state.", "r²SCAN+U+rVV10 can choose the wrong magnetic order, or give one to a crystal that really has none.", "With a U, an order of the d orbitals can distort a crystal far more than it really does."], "caution": "The crystal's structure or ground state is in some doubt; see the notes after the results.", "values": {"band_gap_eV": 1.94, "gap_type": "direct", "least_direct_gap_eV": 1.94, "band_gap_with_spin_orbit_eV": 1.73, "sizes_of_the_largest_moments_within_atomic_spheres_μB": {"V": 1.97}}, "structure": {"cell": {"a": 13.402, "b": 8.089, "c": 7.874, "beta": 124.89}, "sites": [["Li", "2a", 0, 0, 0], ["Li", "2a", 0.1813, 0, 0.9131], ["Li", "4b", 0.2596, 0.1831, 0.3144], ["V", "2a", 0.4362, 0, 0.9144], ["I", "2a", 0.1923, 0, 0.5676], ["I", "2a", 0.6693, 0, 0.2676], ["I", "4b", 0.3767, 0.2485, 0.0899], ["I", "4b", 0.4852, 0.2408, 0.7181], ["F", "2a", 0.1743, 0, 0.1421]], "relaxed_in": "r²SCAN+U+rVV10 (U = 1 eV on V)", "starting_structure": "a calculated one, made by putting other elements into a structure from the Materials Project or the Crystallography Open Database and relaxing it with the learned potential PET-OMat"}, "ground_state": {"method": "r²SCAN+U+rVV10", "program": "dft", "energy_above_hull_meV_per_atom": 69, "band_gap_eV": 1.04, "band_gap_with_spin_orbit_eV": 0.83, "magnetic_order": "antiferromagnetic", "kind_of_order_is_decided_in_this_method": false}, "notes_on_the_results": {"notes": ["The gap with spin–orbit coupling is HSE06's, less the 0.21 eV that the coupling takes from the gap in r²SCAN+U+rVV10 on this structure.", "The remaining notes are on the crystal's structure and ground state.", "The crystal's relaxation began in space group F-43m with 12 atoms in the primitive cell, and didn't keep that symmetry.", "The magnetic order is undecided, since the lowest states are too close to rank with confidence. The spins lie 7.8 Å or more apart and hardly couple, so they would be paramagnetic at all but the lowest temperatures.", "The gap depends on the order: in r²SCAN+U+rVV10 and on the same k-points, another state, with a net moment of 2.0 μB per formula unit, has a gap that is 0.06 eV narrower.", "The ground state's band edges weren't searched for again with spin–orbit coupling, so its gap with that may be too wide."]}, "run_times": {"this_property": ["HSE06 single point with band energies (24 atoms, 12 k-points, bands at 8 k-points, spin-polarised): 3.7 min on 32 vCPUs (Intel Xeon)."]}}